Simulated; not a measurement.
{"formula": "FePtPaO6", "space_group": "P-31c", "property": "effective masses", "method": {"name": "r²SCAN+U without spin–orbit coupling or phonons, as the bare bands' conductivity masses, averaged over each edge's carriers at 300 K", "program": "The DFT code and BoltzTraP2 26.3.1"}, "notes": ["A carrier's mass is the harmonic mean over directions.", "The distance to the next band is the least at one k-point, among the states within 0.1 eV of the edge.", "The moments are held in their order, which a real crystal may have lost at 300 K. Another order, even of nearly the same energy, can halve or double a heavy mass.", "These masses can depend strongly on the U, and with the same U two codes differed by a quarter in one of our tests. Real carriers in such a crystal may hop as small polarons, which are left out.", "In reality an actinide's 5f bands are much changed by spin–orbit coupling and by correlation, which are left out, so the figures for any edge that is made of them are only a rough guide.", "The remaining notes are on the crystal's structure and ground state.", "Few compounds of Pa have been made, so a missing competing phase is likelier than usual.", "In our tests on oxides, the gap in r²SCAN with a U missed measured ones by 0.5 eV on average, and was about as often too wide as too narrow.", "r²SCAN+U can choose the wrong magnetic order, or give one to a crystal that really has none."], "caution": "Some of these results are doubtful; see the notes after them.", "structure": {"cell": {"a": 5.271, "c": 8.957}, "sites": [["Fe", "2b", 0, 0, 0], ["Pt", "2c", "1/3", "2/3", 0.25], ["Pa", "2d", "2/3", "1/3", 0.25], ["O", "12i", 0.0227, 0.3382, 0.1238]], "relaxed_in": "r²SCAN+U (U = 2.5 eV on Fe)", "starting_structure": "a calculated one from the Alexandria database"}, "values": {"electron_mass_mₑ": 3.3, "electron_masses_by_direction_mₑ": {"in the ab plane": 2.5, "along c": 12}, "electron_density_of_states_mass_mₑ": 9.1, "effective_density_of_conduction_states_at_300_K_per_cm3": 6.9e+20, "conduction_bottom_at": "L", "distance_to_the_next_conduction_band_of_its_spin_eV": 0.0, "hole_mass_mₑ": 3.6, "hole_masses_by_direction_mₑ": {"in the ab plane": 5.2, "along c": 2.3}, "hole_density_of_states_mass_mₑ": 8.3, "effective_density_of_valence_states_at_300_K_per_cm3": 6e+20, "valence_top_at": "L", "distance_to_the_next_valence_band_of_its_spin_eV": 0.02}, "ground_state": {"method": "r²SCAN+U", "program": "dft", "energy_above_hull_meV_per_atom": 135, "magnetic_order": "antiferromagnetic"}, "notes_on_the_results": {"on_the_method": {"known_error": "We have no test on magnets or on bands as narrow as its electrons' and holes', whose masses depend strongly on the functional and the U, and whose real carriers often hop as small polarons."}}, "run_times": {"this_property": ["r²SCAN+U single point with band energies, 5 runs (18 atoms, 245 k-points, spin-polarised): from 31 s (bands at 56 k-points) to 2.0 min (bands at 254 k-points) on 16 vCPUs (Intel Xeon), summing to 5.8 min.", "BoltzTraP2, band interpolation and Boltzmann transport (18 atoms, 16 bands, 564 irreducible k-points): 12 s on 4 vCPUs (AMD EPYC).", "Together these used 94 vCPU-minutes."]}}